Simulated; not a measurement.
{"formula": "LiO3", "space_group": "Imm2", "property": "lattice thermal conductivity", "of": {"temperature_K": 600}, "method": {"name": "the phonons' Boltzmann equation with three-phonon, four-phonon and isotope scattering but none by spins, and wave-like tunnelling between branches, on forces from r²SCAN", "program": "The DFT code, phono3py 4.13 and FourPhonon 1.3, with our own scripts for the force constants", "known_error": "In our tests near 300 K, some in PBEsol, crystals that were too anharmonic for this method or had imaginary modes came out at 0.3 to 4 times the measured value."}, "notes": ["An element's sites are numbered in the order in which the structure lists them.", "Wavevectors q are in the reciprocal axes of the conventional cell.", "The remaining notes are on the crystal's structure and ground state.", "r²SCAN can choose the wrong magnetic order, or give one to a crystal that really has none."], "caution": "Some of these results are doubtful; see the notes after them.", "structure": {"cell": {"a": 2.898, "b": 4.953, "c": 5.413}, "sites": [["Li", "2a", 0, 0, 0], ["O", "2a", 0, 0, 0.5024], ["O", "4d", 0, 0.2231, 0.6422]], "relaxed_in": "r²SCAN", "starting_structure": "a calculated one from the Open Quantum Materials Database"}, "values": {"conductivity_W_per_m_K": null}, "ground_state": {"method": "r²SCAN", "program": "dft", "energy_above_hull_meV_per_atom": 118, "magnetic_order": "antiferromagnetic"}, "notes_on_the_results": {"notes": ["The conductivity isn't settled, since at 600 K the calculated widths of its phonons are on average 27.9% of their frequencies, counting none as over 100%, and we trust this perturbation theory only up to 8%. Without four-phonon scattering, whose calculated rates are unsure once they are so high, the mean width would be 13.4%. The fitted force constants give no imaginary phonon.", "The solution itself came to 1.35 W/(m K), as a mean over directions. That and the figures below may be far off, and count as no values. In our tests, crystals that were too anharmonic mostly came out at 0.4 to 0.9 times their measured conductivities, but CuI at 4 times. The force constants were fitted to the forces in 140 randomly displaced supercells, with Born charges found by perturbation theory with PBEsol, on the crystal as relaxed in that.", "By direction, the solution came to 1.14 W/(m K) along a, 1.84 along b and 1.06 along c.", "The forces are those of the antiferromagnetic state that was calculated, at 0 K. Its spins then have less symmetry than the crystal, so the fit averages the force constants over their domains, and misses the harmonic forces by 1.8%. Heat that the spins carry is left out, and so is their scattering of phonons. That scattering would lower the lattice's part, above all where the spins are disordered. In our test at 300 K, MnF₂, MnO and MnTe, and NiO and Fe₂O₃ with a U, came out at 0.7 to 1.4 times their measured conductivities, but Cr₂O₃ at 3.4 times.", "The heat capacity is 3.84 MJ/(m³ K). In displacements as large as classical thermal motion's, the cubic forces are 25% of the harmonic ones. The strongest bonds set that figure, which says little of a loosely held atom. Over all the modes, most of which carry little heat, the phonons' widths are on average 27.9% of their frequencies, and would be 13.4% without four-phonon scattering. Four-phonon collisions make 32% of the scattering of those that carry the heat.", "Half of the heat is carried by phonons below 86 cm⁻¹, and nine tenths below 222, in a spectrum that reaches 1109 and whose widest gap runs from 424 to 678. Half is carried by free paths of over 2.2 nm, in modes that hold 1.2% of the heat capacity. Half is carried by phonons that are faster than 3.1 km/s, and half by those that live longer than 0.57 ps. These medians follow whichever modes still carry the heat, so more scattering can raise them.", "By frequency, in steps of 50 cm⁻¹ from zero, the shares of the heat are 23, 34, 22, 9, 4, 1 and 1%, with 5% above 350. By branch, counted from the lowest at each wavevector, the first 6 carry 20, 33, 31, 6, 2 and 1%, and the other 6 together 7%.", "These are the 8 modes with the largest shares of the heat on this mesh of 3,762 wavevectors, each with its number of equivalent wavevectors, its frequency, speed and lifetime, and their joint share: branch 3 at q = (1/19, 0, 0), ×2, 30 cm⁻¹, 4.9 km/s, 7.2 ps, 2.0%; branch 2 at q = (1/19, 1/11, 1/9), ×8, 44 cm⁻¹, 3.9 km/s, 3.1 ps, 1.9%; branch 3 at q = (1/19, 1/11, 1/9), ×8, 65 cm⁻¹, 6.8 km/s, 1.0 ps, 1.8%; branch 3 at q = (0, 1/11, 1/9), ×4, 61 cm⁻¹, 7.6 km/s, 1.4 ps, 1.8%; branch 3 at q = (0, 1/11, 0), ×2, 53 cm⁻¹, 8.5 km/s, 2.1 ps, 1.8%; branch 3 at q = (1/19, 0, 1/9), ×4, 48 cm⁻¹, 5.2 km/s, 3.0 ps, 1.8%; branch 3 at q = (1/19, 1/11, 0), ×4, 57 cm⁻¹, 7.9 km/s, 1.3 ps, 1.7%; branch 3 at q = (0, 0, 1/9), ×2, 38 cm⁻¹, 5.5 km/s, 3.2 ps, 1.3%. The modes nearest Γ also stand for the longer waves that the mesh misses, so their shares, and those of the lowest frequencies, depend on the mesh. The four-phonon rates are sampled at random, so the lifetime and share of a mode that is scattered mostly that way can be far off.", "It would be 42% higher without four-phonon scattering, the same with one isotope of each element, and 1% lower by relaxation times, which treat every collision as resisting the flow. Tunnelling between modes gives 38% of it, or 0.51 W/(m K), which is left out of the shares of the heat above. Our own correction for the longest sound waves, which phono3py's mesh samples poorly, gives 6% of the conductivity. In grains of 100 nm, whose walls scatter every phonon, it is 1.29 W/(m K), or 96% as much. That includes 0.51 W/(m K) of tunnelling, which was calculated again with the walls' scattering added to the modes' widths. Of the heat in those grains, tunnelling aside, half is carried below 92 cm⁻¹ and nine tenths below 227, and the lowest three branches carry 83%. With tunnelling, the conductivity within such a grain is 1.08 W/(m K) along a, 1.78 along b and 1.01 along c. Tunnelling isn't calculated again for the mean values without four-phonon scattering and with one isotope of each element, but is held at 0.51 W/(m K).", "By the fitted force constants, the lowest optical mode at Γ is 165 cm⁻¹, moving the atoms mostly along a, with 100% of its kinetic energy on O (100% on O2); and the lowest mode of the waves that double the cell, at the zone-boundary point q = (0, 0, 1), is 69 cm⁻¹, with 91% of its kinetic energy on O (81% on O2 and 10% on O1). A mode can be low because its atoms are heavy, so these shares needn't show which atom is held most loosely.", "At 600 K its phonons are strongly damped. Heat then also shifts their frequencies, which is left out, and can change the value by a third or more. The widths and the four-phonon share may be too high, and the conductivity too low, since the crystal has stiff bonds, with phonons up to 1109 cm⁻¹, and where such bonds swing, as in a molecular ion, this method can overstate four-phonon scattering.", "A separate calculation of its harmonic spectrum, by frozen waves, found no imaginary mode at its own wavevectors.", "The remaining notes are on the crystal's structure and ground state.", "Where a spin is spread over several atoms, as here, the gap in r²SCAN was typically about half of HSE06's in our tests."]}, "run_times": {"this_property": ["Drawing of randomly displaced supercells: 1 s on 4 vCPUs (AMD EPYC).", "r²SCAN single point, 100 runs (spin-polarised): from 5 s (32 atoms, 18 k-points) to 19 s (40 atoms, 48 k-points) on 16 vCPUs (AMD EPYC), summing to 14 min.", "r²SCAN single point, 44 runs (spin-polarised): from 10 s (24 atoms, 18 k-points) to 17 s (40 atoms, 2×2×2 k-mesh) on 4 vCPUs (AMD EPYC), summing to 9.7 min.", "PBEsol single point, 2 runs (8 atoms, spin-polarised): 6 s (128 k-points) and 10 s (512 k-points) on 4 vCPUs (AMD EPYC).", "PBEsol relaxation (8 atoms, 243 k-points, spin-polarised, 9 steps): 9 s on 16 vCPUs (AMD EPYC).", "PBEsol single point with band energies (8 atoms, 512 k-points, bands at 399 k-points, spin-polarised): 12 s on 16 vCPUs (AMD EPYC).", "PBEsol single point with band energies (8 atoms, 512 k-points, bands at 78 k-points, spin-polarised): 15 s on 4 vCPUs (AMD EPYC).", "PBEsol DFPT permittivity and Born charges with their ground state (8 atoms, 512 k-points, 1,024-point k-mesh for the field's response in a reduced basis, 3,584-point k-mesh for the sum of the electric susceptibility, spin-polarised): 2.7 min on 16 vCPUs (AMD EPYC).", "phono3py and FourPhonon, phonon Boltzmann transport with three-phonon scattering and randomly sampled four-phonon processes, after a fit of force constants to given forces (4 atoms, 3,762 three-phonon q-points): 7.6 min on 16 vCPUs (AMD EPYC).", "Together these used 7.2 vCPU-hours."]}}